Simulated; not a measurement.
{"formula": "YHf2Ir2", "space_group": "I4/mmm", "property": "orbital make-up of the electronic states", "method": {"name": "r²SCAN, with Löwdin's projections of the states", "program": "our DFT code", "known_error": "In our tests on 61 crystals, our DFT code and VASP agreed within 0.05 eV on a centre and 1 point on a share nine times in ten, but another choice of orbitals often changes a share by 10 to 60% of itself, and typically moves a centre by 0.1 eV, or by 0.3 for an early metal's d and 0.7 for a metal's p."}, "notes": ["Our DFT code projects the states on free atoms' orbitals, made orthogonal by Löwdin's method, and our own script averages over energy, so counts and shares are approximate.", "A shell's centre is the mean energy of the middle 80% of its filled states, over all its element's atoms, and its marks are the means around their 10% and 90% points. Its count includes its share of the bonds, so a formally empty shell has one too.", "Energies are from the Fermi level, and states are counted down to −12 eV, or −17 for Y 4d and Hf 5d. A shell may have gaps between its marks, so its centre is a mean and needn't be a level. Weight in a distant band can pull a mark far out, and the centre too.", "Densities of states are of both spins, and are converged to about 5%, except beside narrow peaks and in dips. Those at the Fermi level are averaged over about 0.1 eV, so beside a steep edge they take in its tail.", "The rest of the states lies in shells that aren't named, such as most elements' outer s, or in no orbital, as between the atoms. Most metals' empty p shells aren't projected on, so their neighbours' counts and shares take in part of that weight.", "The d shell of Y is wide enough to take in part of the neighbours' states, so its weight in the filled states and at the Fermi level can be too high.", "These states are calculated without spin–orbit coupling, which would split Hf 5d and Ir 5d."], "structure": {"cell": {"a": 4.448, "c": 10.943}, "sites": [["Y", "2a", 0, 0, 0], ["Hf", "4d", 0, 0.5, 0.25], ["Ir", "4e", 0, 0, 0.3845]], "relaxed_in": "r²SCAN", "starting_structure": "a calculated one from the Alexandria database"}, "values": {"filled_shells": {"Y 4d": {"electrons_per_atom": 1.8, "centre_eV": -2.3, "lower_mark_eV": -4.7, "upper_mark_eV": -0.2}, "Hf 5d": {"electrons_per_atom": 3.0, "centre_eV": -2.47, "lower_mark_eV": -4.4, "upper_mark_eV": -0.3}, "Ir 5d": {"electrons_per_atom": 7.9, "centre_eV": -3.19, "lower_mark_eV": -4.4, "upper_mark_eV": -1.7}}, "states_at_the_fermi_level_per_eV_per_atom": 0.74, "mean_states_per_eV_per_atom_in_ranges_from_the_fermi_level": {"−1.5 to 0 eV": 0.6, "−0.3 to 0 eV": 0.89, "0 to 0.3 eV": 0.69, "0 to 1.5 eV": 0.65}, "shares_at_the_fermi_level_percent": {"Hf 5d": 43, "Y 4d": 28, "Ir 5d": 11, "the rest": 18}, "states_at_the_fermi_level_per_eV_per_atom_of_its_element": {"Y 4d": 1.04, "Hf 5d": 0.8, "Ir 5d": 0.21}}, "ground_state": {"method": "r²SCAN", "program": "our DFT code", "energy_above_hull_meV_per_atom": 38, "magnetic_order": "none"}, "notes_on_the_results": {"notes": ["Within 1.5 eV of the Fermi level the density of states, per eV and atom and averaged over about 0.1 eV, is highest (1.15) at the upper end of that range. Within 1.5 eV of the Fermi level it is lowest (0.40) at −0.85 eV."]}, "run_times": {"this_property": ["Our DFT code, r²SCAN single point with density of states (5 atoms, 9×9×9 k-mesh, 16×16×16 k-mesh for the density of states): 43 s on 4 vCPUs (AMD EPYC)."]}}